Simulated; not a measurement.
{"formula": "C24H20BNa", "space_group": "I-42m", "property": "dielectric response", "method": {"name": "r²SCAN perturbation theory for the field, and r²SCAN+rVV10 finite displacements for the vibrations, at 0 K", "program": "dft", "known_error": "In our tests against measurements, in r²SCAN, electronic permittivities of main-group and closed-shell compounds were typically 4% too high (65 crystals), and static ones under 20 were 4% off (85, mostly measured at room temperature)."}, "notes": ["Harmonic stretches of bonds to H lie several per cent above the real ones.", "The indices and the reflectance, at normal incidence, hold well below the gap and above the vibrations, and the polarisability is by Clausius and Mossotti's relation. A single permittivity is a mean over directions, and the single index and the reflectance follow from the mean electronic permittivity. The principal indices are listed lowest first, and the birefringence is their spread.", "Tensors have x along a and y in the plane of a and b, and a Born tensor is that of the atom at its site's listed position, with a row for each direction of the field. An element's sites are numbered in the structure's order.", "The listed frequencies are harmonic, at Γ and transverse, with each degenerate set given once, and a negative one is imaginary. Stability away from Γ wasn't calculated.", "The static permittivity is for a cell that keeps its shape, so it leaves out any part from a piezoelectric strain.", "The remaining notes are on the crystal's structure and ground state.", "The gap in r²SCAN+rVV10 is typically 20 to 30% too narrow, by our tests."], "caution": "Some of these results are doubtful; see the notes after them.", "structure": {"cell": {"a": 11.332, "c": 7.126}, "sites": [["Na", "2a", 0, 0, 0], ["B", "2b", 0, 0, 0.5], ["C", "8i", 0.0804, 0.0804, 0.3584], ["C", "8i", 0.2149, 0.2149, 0.0976], ["C", "16j", 0.0402, 0.1891, 0.2876], ["C", "16j", 0.1063, 0.2557, 0.1613], ["H", "8i", 0.2337, 0.2337, 0.499], ["H", "16j", 0.0445, 0.2231, 0.6661], ["H", "16j", 0.0732, 0.3401, 0.1123]], "relaxed_in": "r²SCAN+rVV10", "starting_structure": "a measured one from the Crystallography Open Database"}, "values": {"static_permittivity": 3.54, "electronic_permittivity": 2.79, "ionic_permittivity": 0.74, "refractive_index": 1.67, "principal_refractive_indices": [1.627, 1.693, 1.693], "birefringence": 0.065, "reflectance_below_the_gap": 0.063, "electronic_polarisability_Å3_per_formula_unit": 40.9, "static_permittivity_tensor": [[3.75, 0, 0], [0, 3.75, 0], [0, 0, 3.1]], "electronic_permittivity_tensor": [[2.87, 0, 0], [0, 2.87, 0], [0, 0, 2.65]], "born_charges_e": [{"site": "Na", "mean": 0.95, "tensor": [[0.85, 0, 0], [0, 0.85, 0], [0, 0, 1.14]]}, {"site": "B", "mean": 0.65, "tensor": [[0.42, 0, 0], [0, 0.42, 0], [0, 0, 1.12]]}, {"site": "C1", "mean": -0.19, "tensor": [[-0.15, 0.15, -0.28], [0.15, -0.15, -0.28], [-0.2, -0.2, -0.27]]}, {"site": "C2", "mean": -0.17, "tensor": [[-0.17, -0.02, -0.12], [-0.02, -0.17, -0.12], [-0.05, -0.05, -0.15]]}, {"site": "C3", "mean": -0.14, "tensor": [[0.04, -0.28, -0.07], [-0.16, -0.17, 0.04], [-0.07, 0.02, -0.29]]}, {"site": "C4", "mean": -0.04, "tensor": [[-0.01, -0.09, -0.07], [-0.09, -0.02, -0.1], [-0.02, -0.14, -0.1]]}, {"site": "H1", "mean": 0.1, "tensor": [[0.07, 0.05, -0.03], [0.05, 0.07, -0.03], [0, 0, 0.16]]}, {"site": "H2", "mean": 0.07, "tensor": [[-0.02, -0.04, 0.06], [-0.02, 0.06, 0.01], [0.08, 0.04, 0.16]]}, {"site": "H3", "mean": 0.05, "tensor": [[0.14, 0.09, 0.02], [0.12, -0.09, 0.13], [0.02, 0.15, 0.09]]}], "infrared_active_frequencies_cm-1": [65, 71, 79, 90, 144, 164, 219, 249, 271, 417, 478, 493, 615, 626, 637, 729, 731, 759, 762, 865, 876, 888, 938, 947, 995, 1009, 1013, 1016, 1019, 1049, 1051, 1094, 1139, 1170, 1171, 1197, 1200, 1313, 1356, 1450, 1500, 1505, 1591, 1608, 1611, 3136, 3136, 3143, 3153, 3153, 3158, 3194, 3195], "permittivity_that_each_adds": [0.37, 0.14, 0.01, 0.03, 0.08, 0.0, 0.01, 0.01, 0.0, 0.0, 0.01, 0.01, 0.01, 0.0, 0.0, 0.01, 0.02, 0.01, 0.0, 0.0, 0.0, 0.0, 0.0, 0.0, 0.0, 0.0, 0.0, 0.0, 0.0, 0.0, 0.0, 0.0, 0.0, 0.0, 0.0, 0.0, 0.0, 0.0, 0.0, 0.0, 0.0, 0.0, 0.0, 0.0, 0.0, 0.0, 0.0, 0.0, 0.0, 0.0, 0.0, 0.0, 0.0], "other_optical_frequencies_cm-1": [-30, 80, 95, 123, 173, 217, 246, 275, 311, 392, 432, 558, 629, 636, 683, 746, 803, 874, 894, 949, 988, 1005, 1015, 1021, 1056, 1080, 1094, 1127, 1171, 1174, 1198, 1293, 1314, 1349, 1351, 1449, 1458, 1505, 1586, 1593, 1613, 3137, 3141, 3143, 3151, 3157, 3158, 3195], "highest_polar_longitudinal_frequency_cm-1": 3196}, "ground_state": {"method": "r²SCAN+rVV10", "program": "dft", "energy_above_hull_meV_per_atom": 142, "magnetic_order": "none"}, "notes_on_the_results": {"notes": ["Of the 0.74 that the ions add to the mean permittivity, 0.37 comes from the vibration at 65 cm⁻¹ (kinetic energy 83% Na and 15% C), 0.14 from that at 71 cm⁻¹ (85% C and 12% H) and 0.08 from that at 144 cm⁻¹ (90% Na).", "The lowest optical vibration's kinetic energy is 83% C and 17% H, and the highest one's 92% H.", "The lowest frequency is too near zero to tell whether the crystal would distort, since for such a vibration a real one under 60 cm⁻¹ can't be told from an imaginary one.", "By site, the lowest vibration's kinetic energy is 40% C4, 32% C3 and 10% C2.", "The remaining notes are on the crystal's structure and ground state.", "Its volume ends 7% smaller than in the measured structure from which it began. The calculation leaves out thermal and zero-point expansion."]}, "run_times": {"this_property": ["r²SCAN+rVV10 finite-difference Γ-point phonons with their ground state (46 atoms, 24 k-points): 3.0 min on 16 vCPUs (AMD EPYC).", "r²SCAN DFPT permittivity and Born charges with their ground state (46 atoms, 24 k-points, further k-points of its own for the field's response): 15 s on 16 vCPUs (AMD EPYC).", "Together these used 52 vCPU-minutes."]}}